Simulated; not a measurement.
{"formula": "Fr3Cu2Br7", "space_group": "I4/mmm", "property": "electric field gradients and quadrupole couplings", "method": {"name": "r²SCAN+rVV10", "program": "dft", "known_error": "In our tests on 74 crystals, 83 quadrupole couplings of various elements lay typically 10% from the measured ones, and within 25% four times in five, though small ones can be far off."}, "notes": ["The values leave out spin–orbit coupling.", "The remaining notes are on the crystal's structure and ground state.", "Nearly all the compounds of Fr from which the hull is built are copies of like elements' compounds, so a missing competing phase is likelier than usual.", "r²SCAN binds monovalent Cu in halides too weakly against divalent Cu and the metal, by 0.3 to 0.5 eV for each Cu atom in our tests against measurement. So it makes the real CuCl, CuBr and CuI unstable, and halides with less Cu too stable."], "caution": "Some of these results are doubtful; see the notes after them.", "values": {"sites": null}, "structure": {"cell": {"a": 5.269, "c": 27.714}, "sites": [["Fr", "2a", 0, 0, 0], ["Fr", "4e", 0, 0, 0.1832], ["Cu", "4e", 0, 0, 0.4075], ["Br", "2b", 0, 0, 0.5], ["Br", "4e", 0, 0, 0.3166], ["Br", "8g", 0, 0.5, 0.0914]], "relaxed_in": "r²SCAN+rVV10", "starting_structure": "a guess, made by putting other elements into another crystal's structure, with its cell estimated from like compounds, by learned potentials and a fit to DFT's volumes"}, "ground_state": {"method": "r²SCAN+rVV10", "program": "dft", "energy_above_hull_meV_per_atom": 32, "magnetic_order": "none"}, "notes_on_the_results": {"notes": ["The gradients are for atoms at rest. Vzz is the tensor's principal value of largest size, in 10²¹ V/m², and η its asymmetry. C_Q is the size of eQVzz/h, for ⁶³Cu, which has spin 3/2 and Q = −220 mb (Stone, IAEA, INDC(NDS)-0833, 2021). A site's number counts its element's sites in the structure's order. None is given as a value, since a gradient at Cu didn't settle.", "The gradient at Cu didn't settle, since its Vzz of about −0.30 changes by 0.43 on a coarser mesh of k-points.", "Vzz at other sites: Fr1 −0.28, Fr2 +3.61, Br1 +52.7, Br2 +24.1, Br3 +42.5.", "At another element's site that isn't called unsure, a coarser mesh of k-points may change the gradient by up to a quarter, or by 0.04 × 10²¹ V/m² where it is small.", "The remaining notes are on the crystal's structure and ground state.", "By the formula's charges, there are holes on its Cu or its anions, which r²SCAN+rVV10 may spread too far. So the real crystal may have moments or a gap, as most other salts with such holes do in our calculations."]}, "run_times": {"this_property": ["r²SCAN+rVV10 single point with electric field gradients, 2 runs (12 atoms): 15 s (256 k-points) and 31 s (576 k-points) on 16 vCPUs (Intel Xeon)."]}}